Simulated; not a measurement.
{"formula": "BeAl2SiN4", "space_group": "I-42m", "property": "surface energy and band edges", "of": {"face": "(1 1 0)", "terminations": ["BeSiN2, with Al2N2 at 1.49 Å beneath it as cut", "Al2N2, with BeSiN2 at 1.49 Å beneath it as cut"]}, "method": {"name": "r²SCAN on a slab, with HSE06 for the band edges that are marked so", "program": "dft", "known_error": "In our tests on ten faces, ionisation energies were on average 0.4 eV off in HSE06 and 0.8 in r²SCAN, and up to 1.1 and 1.7 too low (MgO), and seven faces' affinities 0.3 and 0.4 eV off on average, and up to 0.9 and 1.2; the surface energy is untested."}, "notes": ["The band edges are the crystal's own, and leave out the face's states in the gap, which either side may hold.", "The cut breaks 7.9 Al–N (1.87 Å), 4.0 Be–N (1.82 Å) and 4.0 Si–N (1.76 Å) bonds per nm², for the two new faces together.", "The slab's two sides differ, so its energy and stress are their means, and any pair of numbers is in the order of the terminations.", "The slab is bare and stoichiometric. A learned potential (PET-OMat) chose its cut and starting positions, from which r²SCAN relaxed it, with its middle held. A reconstruction may have been missed.", "The remaining notes are on the crystal's structure and ground state.", "The gap in r²SCAN is typically 20 to 30% too narrow, by our tests."], "values": {"mean_surface_energy_J_per_m2": 2.55, "ionisation_energy_eV": [7.27, 6.02], "electron_affinity_eV": [3.23, 1.98], "ionisation_energy_hse06_eV": [7.82, 6.53], "electron_affinity_hse06_eV": [3.13, 1.84], "filled_surface_states_above_valence_top_eV": 0.65, "empty_surface_states_below_conduction_bottom_eV": 0.24, "mean_tensile_surface_stress_averaged_over_directions_N_per_m": -0.6, "outer_atoms_move_out_from_slab_middle_A": [{"N": -0.02, "Si": -0.26, "Be": -0.27}, {"N": -0.02, "Al": -0.15}]}, "structure": {"cell": {"a": 4.22, "c": 8.446}, "sites": [["Be", "2a", 0, 0, 0], ["Al", "4d", 0, 0.5, 0.25], ["Si", "2b", 0, 0, 0.5], ["N", "8i", 0.2435, 0.2435, 0.3831]], "relaxed_in": "r²SCAN", "starting_structure": "a calculated one from the Alexandria database", "slab": {"atoms": 48, "thickness_A": 17.9, "surface_cell": {"a": 5.17, "b": 5.17, "gamma": 109.5}}}, "ground_state": {"method": "r²SCAN", "program": "dft", "energy_above_hull_meV_per_atom": 50, "magnetic_order": "none"}, "run_times": {"this_property": ["The learned potential PET-OMat, first guess at the structure, which DFT may not use (8 atoms): 7 s on 4 vCPUs (AMD EPYC).", "The learned potential PET-OMat, screening and relaxations of candidate slabs, 3 runs (at most 128 atoms): from 51 s (1 face) to 7.8 min (13 faces) on 16 vCPUs, summing to 9.6 min.", "r²SCAN single point, 9 runs: from 10 s (48 atoms, 16 k-points, cell with vacuum) to 2.9 min (80 atoms, 77 k-points, cell with vacuum) on 16 vCPUs (AMD EPYC), summing to 5.4 min.", "r²SCAN single point, 2 runs (cell with vacuum): 17 s (32 atoms, 9 k-points) and 31 s (56 atoms, 6 k-points) on 4 vCPUs (AMD EPYC).", "r²SCAN single point, 5 runs: from 4 s (8 atoms, 144 k-points) to 37 s (32 atoms, 16 k-points, cell with vacuum) on 4 vCPUs, summing to 94 s.", "r²SCAN relaxation in a fixed cell (32 atoms, 16 k-points, cell with vacuum, 5 steps): 9 s on 16 vCPUs (AMD EPYC).", "r²SCAN relaxation in a fixed cell (56 atoms, 8 k-points, cell with vacuum, 5 steps): 4 s on one H100 GPU.", "r²SCAN relaxation in a fixed cell, 4 runs (cell with vacuum): from 16 s (48 atoms, 16 k-points, 5 steps) to 32 s (80 atoms, 12 k-points, 6 steps) on 16 vCPUs (AMD EPYC), summing to 92 s.", "r²SCAN single point with band energies, 3 runs (cell with vacuum): from 47 s (48 atoms, 16 k-points, bands at 24 k-points) to 51 s (88 atoms, 10 k-points, bands at 21 k-points) on 16 vCPUs (AMD EPYC), summing to 2.4 min.", "r²SCAN single point with band energies, 2 runs (8 atoms, bands at 1 k-point): 5 s (75 k-points) and 5 s (5×5×5 k-mesh) on 4 vCPUs (AMD EPYC).", "HSE06 single point with band energies (8 atoms, 75 k-points, bands at 1 k-point): 8 s on 16 vCPUs (Intel Xeon 6975P-C).", "HSE06 single point, 3 runs (cell with vacuum): from 27 s (32 atoms, 9 k-points) to 51 s (56 atoms, 6 k-points) on 16 vCPUs, summing to 1.9 min.", "Together these used 5.8 vCPU-hours and 4 s of an H100.", "These runs were for 3 cuts of its faces together."]}}